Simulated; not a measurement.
{"formula": "Cu2CdGeTe2S2", "space_group": "C2", "property": "quasiparticle band gap", "method": {"name": "G₀W₀ from r²SCAN with the DFT code's correction for the incomplete basis, without phonons or spin–orbit coupling, but for the values that name the coupling", "program": "The DFT code, with the basis correction from", "known_error": "In our tests on 40 compounds of Cu, G₀W₀ from r²SCAN with the basis correction and the self-energy's diagonal alone missed 26 measured band gaps by 0.3 eV on average (by 14% in the median) and by 0.8 at worst, and was too wide in 6 and too narrow in 20. It lay from 0.19 eV below to 0.78 eV above the 14 measured optical gaps, which excitons can lower, and differed from them by 7% in the median. Spin–orbit coupling was included in those tests."}, "notes": ["For the gap with spin–orbit coupling, each band edge is moved as the coupling moves it in r²SCAN."], "structure": {"cell": {"a": 12.505, "b": 5.831, "c": 5.839, "beta": 116.08}, "sites": [["Cu", "4c", 0.2502, 0, 0.3031], ["Cd", "2a", 0, 0.479, 0], ["Ge", "2b", 0, 0.0397, 0.5], ["Te", "4c", 0.142, 0.7794, 0.8721], ["S", "4c", 0.1306, 0.2427, 0.3984]], "relaxed_in": "r²SCAN", "starting_structure": "a calculated one from the Open Quantum Materials Database"}, "values": {"band_gap_eV": 0.96, "gap_type": "direct", "valence_top_at": "Γ", "conduction_bottom_at": "Γ", "least_direct_gap_eV": 0.96, "numerical_error_eV": 0.26, "quasiparticle_weight_at_valence_top": 0.68, "quasiparticle_weight_at_conduction_bottom": 0.74, "gap_between_the_same_states_in_r²SCAN_eV": 0.4, "gap_between_the_same_states_with_bare_exchange_eV": 7.7, "band_gap_with_spin_orbit_eV": 0.92, "least_direct_gap_with_spin_orbit_eV": 0.92}, "ground_state": {"method": "r²SCAN", "program": "dft", "energy_above_hull_meV_per_atom": 41, "band_gap_eV": 0.41, "band_gap_with_spin_orbit_eV": 0.36, "magnetic_order": "none"}, "notes_on_the_results": {"notes": ["On 64 k-points, with the screening and the empty bands cut off at 100 eV, G₀W₀'s gap is an unconverged 0.62 eV between the final edge states. Extrapolating the mesh, from 32 and 64 points, changes that by +0.06 eV. The DFT code's own correction for the incomplete basis, taken from two further runs on that finer mesh, one without it and one with it and with the program's own choice of bands and screening cutoff, changes it by +0.27 eV. The numerical error is about ±0.26 eV, mostly from the basis. The basis's share of that error isn't measured for this crystal, but is taken as 40% of the correction, and at least 0.25 eV.", "The compact d levels of Cu converge very slowly with the basis in GW, so where they form a band edge, the gap rests on the DFT code's correction for that basis, and may be off by a few tenths of an eV.", "With the coupling, r²SCAN's least direct gap is 0.36 eV. Its bands are taken not to be inverted, since the states on the gap's two sides don't exchange their weights on the elements.", "As is usual, this G₀W₀ takes only the self-energy's diagonal, and linearises the quasiparticle equation. The weights Z are from the runs without the basis correction.", "The DFT code gives the quasiparticle levels and their correction for the basis, and our own scripts extrapolate them in k-points and interpolate them onto a denser mesh of k-points."]}, "run_times": {"this_property": ["G₀W₀@r²SCAN quasiparticle energies with their ground state, 2 runs (8 atoms, 492 bands, 100 eV screening cutoff): 27 s (32 k-points) and 66 s (4×4×4 k-mesh) on 16 vCPUs (Intel Xeon).", "r²SCAN single point with band energies, 3 runs (8 atoms): from 10 s (75 k-points, bands at 7 k-points) to 24 s (128 k-points, bands at 24 k-points) on 4 vCPUs (Intel Xeon), summing to 46 s.", "G₀W₀@r²SCAN quasiparticle energies without the basis correction, with their ground state (8 atoms, 4×4×4 k-mesh, 492 bands, 100 eV screening cutoff): 2.3 min on 4 vCPUs (Intel Xeon).", "G₀W₀@r²SCAN quasiparticle energies with the basis correction, with their ground state (8 atoms, 4×4×4 k-mesh, 313 bands, 100 eV screening cutoff): 2.7 min on 4 vCPUs (Intel Xeon).", "r²SCAN+SOC single point with band energies, 2 runs (8 atoms, 75 k-points): 16 s (bands at 7 k-points) and 33 s (with a search for the band edges over many further k-points) on 16 vCPUs (Intel Xeon).", "Together these used 61 vCPU-minutes."]}}